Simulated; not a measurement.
{"step": "CH3C(O)O* → CH3CO* + O*", "face": "Pt(111)", "about": "Part of a network of reactions for the thermal atomic layer deposition of Pt on itself. The slab was cut from the crystal at rev-vdW-DF2's lattice (a = 3.954 Å), and is 6.8 Å thick, with its lowest 50% of atoms held. In rev-vdW-DF2's tests of this slab with Cl, CO and an adatom, a finer k-mesh than the energies' moved an energy of adsorption by up to 0.02 eV (1.5%), a wider cell (where the site was the same) by 0.03 eV (1.7%), and more held layers by 0.04 eV (2.7%), where the percentages are of those energies' mean size.", "method": "Plane-wave PAW DFT in our DFT code. rev-vdW-DF2 made the structures and vibrations, from starts that learned potentials proposed, and r²SCAN+rVV10, optB88-vdW and RPBE are single points on those structures. optB88-vdW is close kin to rev-vdW-DF2, so their agreement shows little, and RPBE has no dispersion, so it binds large fragments too weakly. A star marks what is adsorbed. Each fragment is alone in its cell on a clean face, where a film that grows is crowded and rough. Energies are electronic, with no zero-point energy unless they say so. The slab is Pt76, with its lowest 38 atoms held, in a cell of 1.29 nm² by 25 Å, with a dipole correction. Its k-mesh is 2×2 shifted for structures and 3×3 shifted for energies, which are extrapolated from a Gaussian smearing of 0.2 eV. Each energy had a search for lower electronic states. rev-vdW-DF2's also tested for a magnet, and the other methods have spin only where it found one. Wavenumbers are with the slab held still, so by the reduced mass the stretch of a bond to one of its atoms is too low, by up to about half where that atom is much the lighter. Reactants and products are each at their lowest found, and apart, from runs that aren't among those timed here. Atoms count as bonded within 1.22 times the sum of their covalent radii plus 0.1 Å, and hollows of different stacking aren't told apart.", "search": "The learned potential PET-MAD began 18 scans and 40 guesses with the bonds half made, and refined the lowest, which it also tried at 24 other places. Another learned potential climbed from 32 copies of the lowest tops. DFT tried 3 of the lowest paths, and a lower one may exist. Moves between sites and conformers are taken to be faster than the step. One calculator jumped between all these structures, which is the likely cause of any warning on its trajectory's energy.", "known_errors": ["Against 15 barriers of small molecules on Ru, Rh, Ir and NiAl, derived from measurements (three are those of functionals that match molecular beams, one of them RPBE), the mean absolute error was 0.41 eV (46% of the mean size) in rev-vdW-DF2, 0.50 (55%) in r²SCAN+rVV10, 0.35 (39%) in optB88-vdW and 0.16 (18%) in RPBE. On average rev-vdW-DF2 put the 7 from the gas 0.56 eV (77%) too low, the 5 splittings on the surface 0.29 eV (31%) too low and the 3 recombinations 0.28 eV (22%) too high. In rev-vdW-DF2, 29 differences between them of over 0.2 eV (0.87 on average) were 58% off, and 86% had the right sign. So rev-vdW-DF2 missed our pass mark (0.2 eV and 25%, with differences under 50% off and 85% right in sign). RPBE met it. Trends between faces are barely tested. No measured case had a halogen, a precursor or a large ligand, or was on Mo or a silicide.", "A random 162 steps were searched again on PET-MAD alone, about three times as hard and from another seed. In rev-vdW-DF2 its top was over 0.1 eV lower (about 14% of a typical barrier) in 24, and that much higher in 11. Only 10 of the lower ones were converged saddles that lead to the products, and those were at most 0.5 eV lower.", "As a test of the program alone, VASP made r²SCAN+rVV10 single points on the same structures for 1099 steps of smaller fragments without spin. Its barriers differed from our DFT code's by a mean 0.004 eV (0.6% of their mean size), and by at most 0.03."], "outcome": "The top is a saddle that was converged on DFT's forces, with a negative curvature along its mode. DFT relaxations from its two sides gave the structures before and after it. Those could stop at 0.05 eV/Å, so either may be a shelf and no true minimum.", "top_above_the_reactants_eV": {"rev-vdW-DF2": 1.46, "r²SCAN+rVV10": 1.48, "optB88-vdW": 1.49, "RPBE": 1.81, "range": "0.35 eV, 22% of their mean size (0.03 eV without RPBE)"}, "reaction_energy_eV": {"rev-vdW-DF2": 0.64, "r²SCAN+rVV10": 0.54, "optB88-vdW": 0.68, "RPBE": 0.93, "range": "0.39 eV, 56% of their mean size (0.14 eV without RPBE)", "signs": "agree"}, "rates": {"about": "By transition-state theory, at kT/h over the highest in free energy of the top and the two sides, with no tunnelling, diffusion or count of equivalent paths. Where two fragments meet, a constant is per site, and is to be multiplied by both coverages. The adsorbate's atoms vibrate harmonically on a rigid slab, with imaginary modes and those under 50 cm⁻¹ raised to that, which understates the entropy of what is loosely bound.", "°C": [200, 300, 400], "forward": {"rev-vdW-DF2_zero_point_change_to_the_top_eV": -0.07, "rev-vdW-DF2_prefactor_over_the_top_at_300_°C_per_s": "6.8e+11", "log10_rate_constant_per_s": {"rev-vdW-DF2": [-3.0, -0.4, 1.5], "r²SCAN+rVV10": [-3.2, -0.5, 1.3], "optB88-vdW": [-3.3, -0.6, 1.3], "RPBE": [-6.7, -3.5, -1.1], "range": [3.7, 3.1, 2.6], "range_without_RPBE": [0.3, 0.2, 0.2]}}, "backward": {"rev-vdW-DF2_zero_point_change_to_the_top_eV": -0.02, "rev-vdW-DF2_prefactor_over_the_top_at_300_°C_per_s": "1.7e+12", "log10_rate_constant_per_s": {"rev-vdW-DF2": [3.6, 5.1, 6.2], "r²SCAN+rVV10": [2.3, 4.0, 5.3], "optB88-vdW": [3.7, 5.2, 6.3], "RPBE": [3.0, 4.6, 5.8], "range": [1.4, 1.2, 1.0], "range_without_RPBE": [1.4, 1.2, 1.0]}}}, "in_rev-vdW-DF2": {"apart": {"CH3C(O)O*": "O to 1 Pt (×2)", "CH3CO*": "C to 1 Pt; O to 1 Pt", "O*": "O to 3 Pt"}, "along_the_path": {"before": {"eV_against_the_top_on_the_structures_mesh": -1.5, "parting_C5–O6_Å": 1.27, "bonded": "O to 1 Pt (×2)"}, "top": {"eV_against_the_top_on_the_structures_mesh": 0.0, "parting_C5–O6_Å": 1.94, "bonded": "C to 1 Pt; O to 2 Pt; O to 1 Pt"}, "after": {"eV_against_the_top_on_the_structures_mesh": -0.44, "parting_C5–O6_Å": 2.7, "bonded": "C to 1 Pt; O to 3 Pt; O to 1 Pt"}}, "at_the_top": {"bonds_to_the_slab_Å": {"C5–Pt(s)": [2.02], "O6–Pt(s)": [2.02, 2.07], "O7–Pt(s)": [2.2]}, "own_bonds_Å": {"C1–H2": 1.09, "C1–H3": 1.1, "C1–H4": 1.1, "C1–C5": 1.5, "C5–O7": 1.26}, "bader_charge_e": -0.66, "bader_charges_e": {"C1": 0.05, "H2": 0.05, "H3": 0.05, "H4": 0.05, "C5": 0.86, "O6": -0.69, "O7": -1.02}, "work_function_eV": {"clean": 5.95, "with_it": 5.58}, "d_band_centre_of_the_bonded_atoms_when_clean_eV": -2.18, "largest_move_of_a_slab_atom_Å": 0.23, "wavenumbers_cm-1": "252i 114 135 183 190 266 295 330 438 499 586 933 981 1051 1331 1385 1408 1419 2949 3018 3057", "structure_Å": "C1 0.00 0.00 3.09; H2 -0.81 0.70 2.86; H3 -0.44 -0.98 3.33; H4 0.59 0.36 3.95; C5 0.91 -0.18 1.91; O6 1.23 1.68 1.45; O7 2.04 -0.72 2.05; Pt(s) 0.16 -0.36 0.05; Pt(s) -0.05 2.58 0.10; Pt(s) 2.66 1.59 0.02; Pt(s) 2.82 -1.27 0.07"}}, "run_times": ["a search for a fragment's poses with the learned potential PET-MAD (83 atoms): 870 s on 16 vCPUs (Intel Xeon).", "a search for a step's saddles with the learned potential PET-MAD (83 atoms): 689 s on 16 vCPUs (AMD EPYC).", "rev-vdW-DF2 search for a saddle and its ends in our DFT code, with the learned potential PET-MAD choosing the steps, 2 runs (83 atoms): 1,668 to 2,048 s each on 16 vCPUs (Intel Xeon).", "rev-vdW-DF2 relaxation of a slab in our DFT code (76 atoms): 85 s on 16 vCPUs (Intel Xeon).", "rev-vdW-DF2 single point on a slab in our DFT code, with a search for lower electronic states, 3 runs (76 to 83 atoms): 26 to 540 s each on 16 vCPUs (AMD EPYC, Intel Xeon).", "r²SCAN+rVV10 single point on a slab in our DFT code, with a search for lower electronic states, 2 runs (76 to 83 atoms): 201 to 550 s each on 16 vCPUs (AMD EPYC).", "optB88-vdW single point on a slab in our DFT code, with a search for lower electronic states, 2 runs (76 to 83 atoms): 106 to 128 s each on 16 vCPUs (AMD EPYC, Intel Xeon).", "RPBE single point on a slab in our DFT code, with a search for lower electronic states, 2 runs (76 to 83 atoms): 88 to 139 s each on 16 vCPUs (Intel Xeon).", "searches for saddles and their ends with a learned potential, and not DFT (83 atoms): 19 s on one shared H100.", "rev-vdW-DF2 force constants of an adsorbate by finite differences in our DFT code, 2 runs (83 atoms): 536 to 719 s each on 16 vCPUs (Intel Xeon)."]}